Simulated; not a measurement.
{"formula": "Cd3ZnTe4", "space_group": "I-42m", "property": "point defect", "of": {"defect": "Te on Cd's site", "site": ["Cd", "4d", 0, 0.5, 0.25]}, "method": {"name": "HSE06 supercell at one k-point, with the atoms held where r²SCAN+rVV10 left them after a search in PBEsol, and corrected for its size", "program": "VASP 6.6.1, with our DFT code for the band gap and the permittivities, and pydefect 0.10.1 for the correction", "known_error": "This sort of defect wasn't checked systematically, but donors' levels deeper than 0.1 eV were 0.3 eV from measured ones on average, and anion vacancies' 0.5 eV."}, "notes": ["Charges from +4 to −2 were calculated, in a supercell of 48 atoms whose images lie 12.0 Å apart. There, at one mean-value k-point, away from Γ, VASP relaxed 25 defect structures with PBEsol, and then, with r²SCAN+rVV10, the best at each charge that the defect held. A relaxation stops, often at its first step in the second functional, once it is predicted to gain under 4 meV more in the first or 8 meV in the second, and that gain is counted. One that runs out of steps may have up to 50 meV left. The size correction (after Kumagai and Oba) uses a static permittivity of 10.4 to 10.5 by axis. Of two sites it is on the one that is lowest at a charge of +4, by 0.01 eV in PBEsol. Its other charges were started only there, and on another site its levels may differ.", "The remaining notes are on the crystal's structure and ground state.", "The gap in r²SCAN+rVV10 is typically 20 to 30% too narrow, by our tests.", "With spin–orbit coupling a gap in r²SCAN+rVV10 is usually too narrow, so it needn't be nearer the real one than the gap without."], "caution": "Some of these results are doubtful; see the notes after them.", "structure": {"cell": {"a": 6.409, "c": 12.79}, "sites": [["Cd", "2a", 0, 0, 0], ["Cd", "4d", 0, 0.5, 0.25], ["Zn", "2b", 0, 0, 0.5], ["Te", "8i", 0.2377, 0.2377, 0.3803]], "relaxed_in": "r²SCAN+rVV10", "starting_structure": "a calculated one from the Alexandria database"}, "values": {"host_band_gap_eV": 1.71, "stable_charges": [2, 1, 0, -2], "further_charges_may_be_stable": true, "transition_levels": [{"charges": "+2/+1", "above_valence_band_eV": 0.18, "below_conduction_band_eV": 1.53}, {"charges": "+1/0", "above_valence_band_eV": 0.46, "below_conduction_band_eV": 1.25}, {"charges": "0/-2", "above_valence_band_eV": 1.55, "below_conduction_band_eV": 0.16}]}, "ground_state": {"method": "r²SCAN+rVV10", "program": "our DFT code", "energy_above_hull_meV_per_atom": 4, "magnetic_order": "none"}, "notes_on_the_results": {"notes": ["VASP then ran HSE06 on five of the defect's structures and on the perfect cell, with the atoms held. Those are the states that were stable in r²SCAN or might become so, and the hybrid hasn't tested any other charge. The valence-band top is the perfect cell's highest level, moved by r²SCAN's step from its k-point to the true top, and the gap of 1.7 eV is HSE06's by our DFT code. These values leave out spin–orbit coupling, which narrows the ground state's gap by 0.27 eV.", "As the Fermi level rises through the gap, the defect's charge goes from +2 to +1, then 0, then −2. (+2/+1) lies 0.18 eV above the valence-band top and 1.53 eV below the conduction-band bottom. (+1/0) lies 0.46 eV above the valence-band top and 1.25 eV below the conduction-band bottom. (0/−2) lies 1.55 eV above the valence-band top and 0.16 eV below the conduction-band bottom. It takes more than one electron at once, but there the charge −1 lies 0.01 eV higher, so near that a negative U isn't shown.", "Counting from the valence-band top, the study from r²SCAN+rVV10's energies, in the same gap, has (+2/+1) at 0.13 eV; (+1/0) at 0.48 eV; (0/−1) at 1.37 eV; (−1/−2) at 1.50 eV.", "At a charge of +2, it has 4 Te at 2.95 to 2.98 Å, where Cd had 4 Te at 2.81 Å. At a charge of +1, with one unpaired electron and 85% of the atoms' spin on two Te, it has 4 Te at 2.93 to 3.37 Å, where Cd had 4 Te at 2.81 Å, and lies 0.6 Å off the site. At a charge of 0, it has 3 Te at 2.91 to 2.95 Å, where Cd had 4 Te at 2.81 Å (of which 1 Te is now 3.69 Å away), and lies 1.0 Å off the site. At a charge of −2, it has 2 Te at 2.79 to 3.11 Å and 1 Cd at 2.83 Å, where Cd had 4 Te at 2.81 Å (of which 2 Te are now 3.72 to 3.78 Å away), and lies 1.7 Å off the site, and one Te atom has moved 1.2 Å away from the defect's site.", "That near the valence-band top, and at so high a charge, (+2/+1) may not lie in the gap at all, given the error of the correction for the cell's size. That near the conduction-band bottom, and at so high a charge, (0/−2) may not lie in the gap at all, given the error of the correction for the cell's size.", "Places off the site weren't searched at a charge of +4, and so small an ion may lie lower at one. Only the nearest neighbours are listed, so longer bonds may be left out."]}, "run_times": {"this_property": ["Our DFT code, r²SCAN single point, 2 runs (8 atoms): 5 s (32 k-points) and 12 s (147 k-points) on 4 vCPUs (Intel Xeon).", "Our DFT code, r²SCAN single point with band energies, 3 runs (8 atoms): from 6 s (32 k-points, bands at 3 k-points) to 19 s (32 k-points, bands at 39 k-points) on 4 vCPUs, summing to 40 s.", "Our DFT code, HSE06 single point (8 atoms, 75 k-points): 46 s on 16 vCPUs (Intel Xeon).", "Our DFT code, r²SCAN DFPT Γ-point phonons, permittivity and Born charges with their ground state (8 atoms, 5×5×5 k-mesh, 7×7×7 k-mesh for the density and further k-points of its own for the field's response): 4.1 min on 4 vCPUs (Intel Xeon 6975P-C).", "pydefect, finite-size charge corrections, 28 runs: 2 to 3 s each on 4 vCPUs, summing to 66 s.", "Its runs, timed or not, include those on the perfect crystal, and the semilocal search for the defect's structures."]}}